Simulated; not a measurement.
{"formula": "CoNi2Ga3", "space_group": "P4/mmm", "property": "magnetic moments under pressure", "method": {"name": "r²SCAN, from cells of slightly less and more volume with the shape and atoms relaxed, at 0 K", "program": "dft", "known_error": "In our tests of r²SCAN on three strongly magnetic metals, the net moment's fall with pressure was within 12% of the measured one in two of them, but three times too small in YFe₂, and in 29 crystals whose d ln m/d ln V was 1 or more, another meta-GGA found no magnetic order in half, and typically differed by a factor of two in the rest."}, "notes": ["The remaining notes are on the crystal's structure and ground state.", "r²SCAN puts the magnetic metals Cr, Fe and Co too low in energy beside many of their compounds, so one that has been made can seem unstable, most of all where that element is among its competing phases.", "r²SCAN can give a metal moments that are too large, or that the real one lacks, and can choose the wrong order."], "values": {"log_moment_slope_with_log_volume": 2.01, "hydrostatic_bulk_modulus_GPa": 175}, "structure": {"cell": {"a": 2.912, "c": 8.404}, "sites": [["Co", "1a", 0, 0, 0], ["Ni", "2g", 0, 0, 0.3349], ["Ga", "1d", 0.5, 0.5, 0.5], ["Ga", "2h", 0.5, 0.5, 0.1642]], "relaxed_in": "r²SCAN", "starting_structure": "a calculated one from the Alexandria database"}, "ground_state": {"method": "r²SCAN", "program": "dft", "energy_above_hull_meV_per_atom": 54, "magnetic_order": "ferromagnetic"}, "notes_on_the_results": {"notes": ["With 2% less and more volume (steps of 0.02 in ln V), and the shape and atoms relaxed, in the same magnetic order, the pressure changes by +3.67 and −3.32 GPa, which is a bulk modulus of 175 GPa. Each 1% of volume changes a by 0.34% and c by 0.31%.", "The integral of the spin density's size, which is 0.23 μB per atom, changes by −3.75% when squeezed and by +4.27% when stretched, so d ln m/d ln V is 2.01. The net moment changes by −0.038 and +0.045 μB per formula unit."]}, "run_times": {"this_property": ["r²SCAN relaxation in a fixed cell, 5 runs (6 atoms, 1,152 k-points, spin-polarised): from 9 s (3 steps) to 13 s (4 steps) on 16 vCPUs, summing to 52 s."]}}